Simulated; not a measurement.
{"formula": "Sc2ZrRu5B2", "space_group": "P4/mbm", "property": "Mössbauer parameters", "of": {"nucleus": "99Ru"}, "method": {"name": "r²SCAN", "program": "dft", "known_error": "In our tests its isomer shifts missed 11 measured ones by 0.06 mm/s on average, of a range of 1.9."}, "notes": ["The parameters are for atoms at rest. Velocities are for the γ ray of 89.4 keV. The coupling is eQVzz, for the excited level's tabulated quadrupole moment Q of +231 mb (Stone, IAEA, INDC(NDS)-0833, 2021). A site's number counts its element's sites in the structure's order.", "The isomer shift is against Ru metal, from the density at the nucleus by a straight line that is fitted to the measured shifts of 11 sites. Four of those are complex ions, which we calculated in salts of our own choice. We haven't compared this nucleus's calculated couplings with measured ones.", "Where the asymmetry is near 1, the signs and Vzz's axis say little."], "caution": "Some of these results are doubtful; see the notes after them.", "structure": {"cell": {"a": 9.495, "c": 3.084}, "sites": [["Sc", "4g", 0.1737, 0.6737, 0], ["Zr", "2a", 0, 0, 0], ["Ru", "2c", 0, 0.5, 0.5], ["Ru", "8j", 0.0735, 0.2205, 0.5], ["B", "4g", 0.3784, 0.8784, 0]], "relaxed_in": "r²SCAN", "starting_structure": "a calculated one from the Alexandria database"}, "values": {"sites": {"Ru1": {"isomer_shift_mm_per_s": -0.15, "quadrupole_coupling_mm_per_s": -0.8, "Vzz_1e21_V_per_m2": -10.3, "asymmetry": 0.92, "Vzz_axis": "at right angles to c"}, "Ru2": {"isomer_shift_mm_per_s": -0.18, "quadrupole_coupling_mm_per_s": null}}, "mean_isomer_shift_mm_per_s": -0.17}, "ground_state": {"method": "r²SCAN", "program": "dft", "energy_above_hull_meV_per_atom": 71, "magnetic_order": "none"}, "notes_on_the_results": {"notes": ["At Ru2 the quadrupole coupling comes out as 0.10 mm/s in size. That isn't given as a value, since a coarser mesh of k-points changes it by 0.04 mm/s.", "By Löwdin's projections, Ru1's d orbitals hold 7.35 electrons, and dxy + dx²−y² − (dxz + dyz)/2 − dz² is +0.20, with z along the axis of Vzz. These counts move charge from anions to cations, so they compare only between sites with like neighbours, and to about 0.03 electron. A positive imbalance makes Vzz more positive, but uneven p orbitals, which aren't counted, often outweigh it."]}, "run_times": {"this_property": ["r²SCAN single point with electric field gradients, 2 runs (20 atoms): 18 s (650 k-points) and 18 s (324 k-points) on 16 vCPUs (Intel Xeon).", "r²SCAN single point (20 atoms, 324 k-points): 19 s on 16 vCPUs (Intel Xeon).", "Together these used 15 vCPU-minutes."]}}